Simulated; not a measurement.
{"material": "Bi on InGaP₂(001)", "family": "semiconductors under one contact", "design": {"semiconductor": "InGaP2", "face": "(001)", "contact": "Bi"}, "name": "Bi on InGaP₂(001)", "semiconductor": "InGaP2", "semiconductor_face": "(001)", "contact": "Bi", "contact_structure": "arsenic type", "contact_space_group": "R-3m", "spin": "none, so any magnetic order is left out", "terminating_element": null, "segregated_element": null, "method": "Periodic cells of alternating semiconductor and contact, each with two interfaces and its own orientation of the contact, which takes the strain. The learned potential PET-MAD chose each cell's endings and arrangement. Our DFT code then relaxed all but the semiconductor's middle in r²SCAN (PAW, 480 eV). A barrier joins r²SCAN's Fermi level to the bulk's HSE06 band edges through the electrostatic potential in that middle, with spin–orbit coupling in the valence edge. It and the interface energy are means of the cell's two interfaces. The interface energy is against the bulk semiconductor and the strained contact, whose strain energy is the learned potential's, at the chemical potentials given, which are in the middle of any range that is left free, and against the pure element for any added atoms. That with no reservoir has each cell at the potentials that favour it least, of those that the two crystals allow with the difference between the two mixed elements held as given. A relaxation has settled once its forces are under 0.12 eV/Å and the next step promises under 0.03 eV, or once they are under 0.35 eV/Å and two steps have gained under 0.03 eV.", "check_against_measurements": {"summary": "The calculated electron barriers were compared with 84 published values, for cleanly laid metals and a few silicides on 16 semiconductors, and their difference between two semiconductors under one contact was 0.42 eV off (root mean square), or 0.38 eV without two partly finished cases. Diamond, SiC, GaN and ZnO were then set aside, as their barriers had been 0.6 to 1.2 eV off in separate checks of changing the contact, and on the other eleven it was 0.30 eV off, against 0.58 eV for predicting none, with barriers that were 0.16 eV too low on average, and nearly 0.4 eV on ZnS, ZnTe and CdTe. The difference between two contacts on one III–V crystal was worse than predicting none, and so was that between two nitrides or other such compounds on Si or Ge. On Ge, counting a later comparison, six of the seven contacts that were calculated under 0.35 eV measure 0.49 to 0.60. The ordered alloys, InAs, GaSb, AlSb, AlP, BP, BAs, BeTe, CdSe, the polar faces of CdS, compound contacts on any of these but Si and Ge, hole barriers, interface energies and the effect of changing the face are unchecked.", "properties": {"electron barrier": {"bar": "missed, with an error in a change of 0.42 eV, against a bar of 0.40 and 1.50 for predicting no change, once two partly finished cases are counted", "least_change_taken_as_resolved": "0.45 eV"}}, "failed": {"a barrier's change between two contacts on one III–V crystal": "an error in a change of 0.22 eV, against a bar of 0.40 and 0.17 for predicting no change", "a barrier's change between two nitrides or other such compounds on Si or Ge": "an error in a change of 0.36 eV, against a bar of 0.40 and 0.26 for predicting no change"}}, "notes": ["every interface is clean and at 0 K; the search lets the outer 3 to 4 Å of each crystal mix, which for a reactive metal can take up most or all of the contact, as that may be only 11 Å thick", "the search is short and can miss the lowest arrangement, and the barriers have no image lowering or band bending", "the k-mesh is shifted to leave out the zone's centre, so states at a band's very edge aren't sampled; a negative barrier means that the Fermi level lies in the band, and its size is rough", "VASP supplied the band edges' small steps from the k-mesh to the true extrema, and the spin–orbit shift", "the two mixed elements' chemical potentials differ as the energies of formation of InP and GaP do, or as nearly as the contact allows", "InGaP₂ is an ordered crystal, which stands for the alloy with equal parts"], "caution": "Some of these results are doubtful; see the notes after them.", "electron_barrier_eV": 0.81, "hole_barrier_eV": 0.92, "hse06_band_gap_eV": 1.73, "interface_energy_J_per_m2": 0.56, "interface_energy_with_no_reservoir_J_per_m2": 0.66, "values_are": "means over the cells", "cells_without_a_result": 0, "barrier_standard_error_eV": 0.11, "barrier_standard_error_is": "from these cells' scatter", "chemical_potentials_against_the_elements_eV": {"In": -0.35, "Ga": -0.64, "P": -0.35, "Bi": 0.0}, "cells": [{"contact_face": "(0001)", "contact_strains_percent": [6.0, 2.0], "area_angstrom2": 96.1, "formula": "Bi31Ga24In29P48", "electron_barrier_eV": 1.05, "hole_barrier_eV": 0.69, "interface_energy_J_per_m2": 0.48, "rough_electron_barriers_at_the_semiconductors_upper_and_lower_faces_from_the_field_in_its_middle_eV": [0.97, 1.12], "k_mesh": [4, 2, 1], "largest_force_eV_per_angstrom": 0.048, "relaxation_settled": true, "thickest_mixed_layer_angstrom": 0.1, "contact_atoms": 31, "contact_atoms_over_3.6_angstrom_from_the_semiconductors": 20, "structure_from_the_learned_potential": {"lattice_angstrom": [[-8.004, 0.0, 0.0], [-4.002, -12.006, 0.0], [-4.988, -5.145, 38.021]], "species": ["Bi", "Bi", "Bi", "Bi", "Bi", "Bi", "Bi", "Bi", "Bi", "In", "In", "In", "Bi", "In", "In", "P", "P", "P", "P", "P", "P", "Ga", "Ga", "Ga", "Ga", "Ga", "Ga", "P", "P", "P", "P", "P", "P", "In", "In", "In", "In", "In", "In", "P", "P", "P", "P", "P", "P", "Ga", "Ga", "Ga", "Ga", "Ga", "Ga", "P", "P", "P", "P", "P", "P", "In", "In", "In", "In", "In", "In", "P", "P", "P", "P", "P", "P", "Ga", "Ga", "Ga", "Ga", "Ga", "Ga", "P", "P", "P", "P", "P", "P", "In", "In", "In", "In", "In", "In", "P", "P", "P", "P", "P", "P", "Ga", "Ga", "Ga", "Ga", "Ga", "Ga", "P", "P", "P", "P", "P", "P", "In", "In", "In", "In", "In", "In", "Bi", "Bi", "Bi", "Bi", "Bi", "Bi", "Bi", "Bi", "Bi", "Bi", "Bi", "Bi", "Bi", "Bi", "Bi", "Bi", "Bi", "Bi", "Bi", "Bi", "Bi"], "cartesian_positions_angstrom": [[-0.628, -1.383, -14.507], [-8.649, -10.907, -14.463], [-8.692, -6.209, -14.599], [-4.661, -3.688, -14.531], [-4.722, -8.566, -14.54], [-1.608, -3.622, -11.921], [-9.425, -8.131, -11.983], [-6.534, -3.666, -11.802], [-6.39, -8.262, -11.725], [-6.043, -10.599, -9.962], [-1.942, -1.476, -9.948], [-9.9, -5.888, -10.021], [-9.99, -10.532, -9.935], [-6.054, -5.924, -9.942], [-6.04, -1.733, -9.694], [-3.964, -5.984, -8.476], [-4.049, -10.04, -8.344], [-3.926, -1.972, -8.35], [-7.982, -10.075, -8.29], [-8.008, -5.978, -8.315], [-8.075, -1.937, -8.238], [-8.02, -7.989, -7.042], [-8.006, -3.987, -7.003], [-3.984, -7.964, -7.109], [-3.98, -4.009, -7.09], [-8.009, -12.052, -6.965], [0.0, 0.013, -6.943], [-10.019, -8.004, -5.732], [-2.012, -4.005, -5.714], [-5.988, -8.013, -5.758], [-5.974, -4.004, -5.73], [-10.002, -12.006, -5.674], [-6.01, -11.996, -5.676], [-10.005, -10.005, -4.164], [-2.001, -6.003, -4.164], [-6.003, -10.005, -4.164], [-6.003, -6.003, -4.164], [-6.003, -2.001, -4.164], [-2.001, -2.001, -4.164], [-8.004, -10.005, -2.616], [-8.004, -6.003, -2.616], [-4.002, -10.005, -2.616], [-4.002, -6.003, -2.616], [-4.002, -2.001, -2.616], [-8.004, -2.001, -2.616], [-8.004, -8.004, -1.308], [-8.004, -4.002, -1.308], [-4.002, -8.004, -1.308], [-4.002, -4.002, -1.308], [-8.004, -12.006, -1.308], [0.0, 0.0, -1.308], [-10.005, -8.004, 0.0], [-2.001, -4.002, 0.0], [-6.003, -8.004, 0.0], [-6.003, -4.002, 0.0], [-10.005, -12.006, 0.0], [-6.003, -12.006, 0.0], [-10.005, -10.005, 1.549], [-2.001, -6.003, 1.549], [-6.003, -10.005, 1.549], [-6.003, -6.003, 1.549], [-6.003, -2.001, 1.549], [-2.001, -2.001, 1.549], [-8.004, -10.005, 3.098], [-8.004, -6.003, 3.098], [-4.002, -10.005, 3.098], [-4.002, -6.003, 3.098], [-4.002, -2.001, 3.098], [-8.004, -2.001, 3.098], [-8.004, -8.004, 4.406], [-8.004, -4.002, 4.406], [-4.002, -8.004, 4.406], [-4.002, -4.002, 4.406], [-8.004, -12.006, 4.406], [0.0, 0.0, 4.406], [-10.003, -8.008, 5.71], [-2.003, -4.007, 5.711], [-6.004, -8.012, 5.709], [-6.0, -4.007, 5.71], [-10.006, -12.009, 5.709], [-6.001, -12.014, 5.71], [-6.005, -6.01, 7.258], [-6.004, -2.004, 7.258], [-10.009, -10.008, 7.261], [-6.007, -10.012, 7.261], [-2.005, -2.007, 7.265], [-10.008, -6.007, 7.264], [-8.004, -2.018, 8.807], [-8.003, -6.006, 8.808], [-8.009, -10.031, 8.809], [-4.006, -10.0, 8.809], [-4.008, -6.025, 8.81], [-4.008, -1.998, 8.813], [-4.012, -4.012, 10.093], [-12.002, -12.012, 10.091], [-8.0, -8.02, 10.092], [-7.987, -4.012, 10.132], [-4.008, -8.013, 10.146], [-4.011, -0.009, 10.149], [-2.023, -4.018, 11.399], [-5.971, -12.007, 11.423], [-9.973, -8.033, 11.423], [-6.038, -8.017, 11.436], [-5.973, -4.014, 11.444], [-6.042, -0.017, 11.44], [-1.967, -2.023, 12.955], [-9.961, -6.014, 12.955], [-6.006, -6.02, 13.005], [-6.008, -2.014, 13.013], [-6.009, -10.017, 13.004], [-10.028, -10.022, 13.006], [-3.967, -6.47, 15.104], [-3.971, -1.549, 15.106], [-8.035, -2.503, 15.141], [-8.025, -5.543, 15.138], [-8.02, -10.523, 15.137], [-4.02, -9.504, 15.146], [-5.812, -6.52, 18.06], [-1.844, -4.08, 18.043], [-5.794, -1.7, 18.053], [-5.79, -11.283, 17.996], [-9.782, -8.905, 18.002], [-11.101, -11.259, 19.522], [-7.117, -8.965, 19.569], [-3.144, -6.494, 19.598], [-7.188, -4.122, 19.559], [-3.114, -1.656, 19.583], [-4.302, -8.83, 21.924], [-8.276, -6.39, 21.994], [-4.25, -4.155, 21.992], [-0.364, -1.755, 21.914], [-8.36, -11.291, 21.954]]}, "structure_relaxed_in_r2scan": {"lattice_angstrom": [[-8.004, 0.0, 0.0], [-4.002, -12.006, 0.0], [-4.95, -5.138, 37.987]], "species": ["Bi", "Bi", "Bi", "Bi", "Bi", "Bi", "Bi", "Bi", "Bi", "In", "In", "In", "Bi", "In", "In", "P", "P", "P", "P", "P", "P", "Ga", "Ga", "Ga", "Ga", "Ga", "Ga", "P", "P", "P", "P", "P", "P", "In", "In", "In", "In", "In", "In", "P", "P", "P", "P", "P", "P", "Ga", "Ga", "Ga", "Ga", "Ga", "Ga", "P", "P", "P", "P", "P", "P", "In", "In", "In", "In", "In", "In", "P", "P", "P", "P", "P", "P", "Ga", "Ga", "Ga", "Ga", "Ga", "Ga", "P", "P", "P", "P", "P", "P", "In", "In", "In", "In", "In", "In", "P", "P", "P", "P", "P", "P", "Ga", "Ga", "Ga", "Ga", "Ga", "Ga", "P", "P", "P", "P", "P", "P", "In", "In", "In", "In", "In", "In", "Bi", "Bi", "Bi", "Bi", "Bi", "Bi", "Bi", "Bi", "Bi", "Bi", "Bi", "Bi", "Bi", "Bi", "Bi", "Bi", "Bi", "Bi", "Bi", "Bi", "Bi"], "cartesian_positions_angstrom": [[-0.632, -1.364, -14.471], [-8.662, -10.902, -14.426], [-8.687, -6.167, -14.577], [-4.643, -3.672, -14.544], [-4.749, -8.545, -14.54], [-1.641, -3.653, -11.933], [-9.428, -8.18, -11.935], [-6.546, -3.651, -11.828], [-6.376, -8.28, -11.706], [-6.022, -10.639, -9.963], [-1.959, -1.507, -9.966], [-9.912, -5.905, -10.035], [-9.98, -10.564, -9.931], [-6.043, -5.901, -9.953], [-6.036, -1.79, -9.682], [-3.959, -5.98, -8.48], [-4.033, -10.032, -8.356], [-3.921, -1.971, -8.339], [-7.972, -10.068, -8.307], [-8.005, -5.978, -8.343], [-8.087, -1.938, -8.245], [-8.012, -7.988, -7.056], [-8.007, -3.992, -7.017], [-3.985, -7.962, -7.109], [-3.983, -4.014, -7.084], [-8.007, -12.038, -6.967], [-0.001, 0.023, -6.953], [-10.013, -8.003, -5.741], [-2.01, -4.005, -5.718], [-5.988, -8.01, -5.761], [-5.981, -4.003, -5.736], [-10.004, -12.003, -5.68], [-6.009, -11.996, -5.676], [-10.005, -10.005, -4.164], [-2.001, -6.003, -4.164], [-6.003, -10.005, -4.164], [-6.003, -6.003, -4.164], [-6.003, -2.001, -4.164], [-2.001, -2.001, -4.164], [-8.004, -10.005, -2.616], [-8.004, -6.003, -2.616], [-4.002, -10.005, -2.616], [-4.002, -6.003, -2.616], [-4.002, -2.001, -2.616], [-8.004, -2.001, -2.616], [-8.004, -8.004, -1.308], [-8.004, -4.002, -1.308], [-4.002, -8.004, -1.308], [-4.002, -4.002, -1.308], [-8.004, -12.006, -1.308], [0.0, 0.0, -1.308], [-10.005, -8.004, 0.0], [-2.001, -4.002, 0.0], [-6.003, -8.004, 0.0], [-6.003, -4.002, 0.0], [-10.005, -12.006, 0.0], [-6.003, -12.006, 0.0], [-10.005, -10.005, 1.549], [-2.001, -6.003, 1.549], [-6.003, -10.005, 1.549], [-6.003, -6.003, 1.549], [-6.003, -2.001, 1.549], [-2.001, -2.001, 1.549], [-8.004, -10.005, 3.098], [-8.004, -6.003, 3.098], [-4.002, -10.005, 3.098], [-4.002, -6.003, 3.098], [-4.002, -2.001, 3.098], [-8.004, -2.001, 3.098], [-8.004, -8.004, 4.406], [-8.004, -4.002, 4.406], [-4.002, -8.004, 4.406], [-4.002, -4.002, 4.406], [-8.004, -12.006, 4.406], [0.0, 0.0, 4.406], [-10.004, -8.005, 5.717], [-2.004, -4.003, 5.719], [-6.006, -8.01, 5.715], [-6.002, -4.004, 5.716], [-10.008, -12.005, 5.715], [-6.002, -12.01, 5.717], [-6.004, -6.009, 7.262], [-6.003, -2.0, 7.262], [-10.008, -10.006, 7.268], [-6.006, -10.01, 7.268], [-2.003, -2.003, 7.27], [-10.006, -6.006, 7.27], [-8.001, -2.013, 8.819], [-8.001, -6.002, 8.819], [-8.008, -10.021, 8.823], [-4.006, -10.001, 8.823], [-4.007, -6.022, 8.82], [-4.008, -1.989, 8.821], [-4.015, -4.006, 10.096], [-12.007, -12.012, 10.109], [-8.005, -8.012, 10.109], [-7.982, -4.008, 10.143], [-4.014, -8.011, 10.156], [-4.018, -0.002, 10.16], [-2.027, -4.009, 11.408], [-5.982, -12.004, 11.448], [-9.984, -8.022, 11.446], [-6.04, -8.007, 11.458], [-5.967, -4.008, 11.462], [-6.044, -0.006, 11.465], [-1.95, -2.023, 12.976], [-9.959, -5.998, 12.97], [-5.973, -6.012, 13.04], [-5.979, -2.006, 13.039], [-6.017, -10.008, 13.029], [-10.034, -10.01, 13.04], [-3.954, -6.477, 15.177], [-3.973, -1.525, 15.185], [-8.024, -2.507, 15.158], [-8.034, -5.527, 15.144], [-8.015, -10.521, 15.169], [-4.033, -9.481, 15.182], [-5.826, -6.544, 18.039], [-1.859, -4.092, 17.984], [-5.81, -1.688, 18.041], [-5.801, -11.305, 17.965], [-9.8, -8.909, 17.978], [-11.13, -11.245, 19.499], [-7.146, -8.984, 19.557], [-3.154, -6.492, 19.57], [-7.206, -4.137, 19.512], [-3.129, -1.67, 19.562], [-4.272, -8.833, 21.903], [-8.233, -6.36, 21.965], [-4.234, -4.149, 21.98], [-0.359, -1.745, 21.903], [-8.31, -11.256, 21.933]]}}, {"contact_face": "(10-11)", "contact_strains_percent": [3.3, -5.4], "area_angstrom2": 96.1, "formula": "Bi35Ga24In30P48", "electron_barrier_eV": 0.86, "hole_barrier_eV": 0.87, "interface_energy_J_per_m2": 0.54, "rough_electron_barriers_at_the_semiconductors_upper_and_lower_faces_from_the_field_in_its_middle_eV": [0.77, 0.96], "k_mesh": [4, 2, 1], "largest_force_eV_per_angstrom": 0.075, "relaxation_settled": true, "thickest_mixed_layer_angstrom": 0.0, "contact_atoms": 35, "contact_atoms_over_3.6_angstrom_from_the_semiconductors": 23, "structure_from_the_learned_potential": {"lattice_angstrom": [[-8.004, 0.0, 0.0], [-4.002, -12.006, 0.0], [-1.506, -0.001, 39.142]], "species": ["Bi", "Bi", "Bi", "Bi", "Bi", "Bi", "In", "In", "In", "In", "In", "In", "P", "P", "P", "P", "P", "P", "Ga", "Ga", "Ga", "Ga", "Ga", "Ga", "P", "P", "P", "P", "P", "P", "In", "In", "In", "In", "In", "In", "P", "P", "P", "P", "P", "P", "Ga", "Ga", "Ga", "Ga", "Ga", "Ga", "P", "P", "P", "P", "P", "P", "In", "In", "In", "In", "In", "In", "P", "P", "P", "P", "P", "P", "Ga", "Ga", "Ga", "Ga", "Ga", "Ga", "P", "P", "P", "P", "P", "P", "In", "In", "In", "In", "In", "In", "P", "P", "P", "P", "P", "P", "Ga", "Ga", "Ga", "Ga", "Ga", "Ga", "P", "P", "P", "P", "P", "P", "In", "In", "In", "In", "In", "In", "Bi", "Bi", "Bi", "Bi", "Bi", "Bi", "Bi", "Bi", "Bi", "Bi", "Bi", "Bi", "Bi", "Bi", "Bi", "Bi", "Bi", "Bi", "Bi", "Bi", "Bi", "Bi", "Bi", "Bi", "Bi", "Bi", "Bi", "Bi", "Bi"], "cartesian_positions_angstrom": [[-6.45, -3.998, -12.062], [-10.482, -11.896, -12.05], [-1.544, 0.022, -12.019], [-6.485, -8.111, -12.051], [-1.513, -4.003, -12.029], [-9.548, -8.021, -12.015], [-6.071, -6.038, -9.943], [-6.071, -1.96, -9.94], [-6.014, -10.044, -9.845], [-1.926, -2.003, -9.884], [-9.93, -5.998, -9.881], [-10.017, -9.968, -9.845], [-4.011, -1.996, -8.42], [-4.012, -5.999, -8.422], [-7.985, -1.99, -8.276], [-7.983, -6.002, -8.277], [-4.012, -9.965, -8.302], [-8.015, -10.033, -8.302], [-7.999, -8.009, -7.001], [-7.991, -3.996, -6.987], [-4.004, -7.963, -7.028], [-4.004, -3.997, -7.086], [-8.006, -12.035, -7.029], [0.004, 0.018, -7.001], [-10.01, -8.0, -5.713], [-2.018, -4.002, -5.727], [-5.994, -8.001, -5.707], [-5.973, -4.002, -5.716], [-9.996, -12.01, -5.708], [-6.008, -12.01, -5.712], [-10.005, -10.005, -4.164], [-2.001, -6.003, -4.164], [-6.003, -10.005, -4.164], [-6.003, -6.003, -4.164], [-6.003, -2.001, -4.164], [-2.001, -2.001, -4.164], [-8.004, -10.005, -2.616], [-8.004, -6.003, -2.616], [-4.002, -10.005, -2.616], [-4.002, -6.003, -2.616], [-4.002, -2.001, -2.616], [-8.004, -2.001, -2.616], [-8.004, -8.004, -1.308], [-8.004, -4.002, -1.308], [-4.002, -8.004, -1.308], [-4.002, -4.002, -1.308], [-8.004, -12.006, -1.308], [0.0, 0.0, -1.308], [-10.005, -8.004, 0.0], [-2.001, -4.002, 0.0], [-6.003, -8.004, 0.0], [-6.003, -4.002, 0.0], [-10.005, -12.006, 0.0], [-6.003, -12.006, 0.0], [-10.005, -10.005, 1.549], [-2.001, -6.003, 1.549], [-6.003, -10.005, 1.549], [-6.003, -6.003, 1.549], [-6.003, -2.001, 1.549], [-2.001, -2.001, 1.549], [-8.004, -10.005, 3.098], [-8.004, -6.003, 3.098], [-4.002, -10.005, 3.098], [-4.002, -6.003, 3.098], [-4.002, -2.001, 3.098], [-8.004, -2.001, 3.098], [-8.004, -8.004, 4.406], [-8.004, -4.002, 4.406], [-4.002, -8.004, 4.406], [-4.002, -4.002, 4.406], [-8.004, -12.006, 4.406], [0.0, 0.0, 4.406], [-10.003, -8.02, 5.712], [-1.997, -4.008, 5.709], [-6.004, -8.008, 5.715], [-6.005, -4.008, 5.717], [-10.006, -12.015, 5.714], [-6.001, -12.003, 5.711], [-9.998, -6.014, 7.248], [-1.994, -2.001, 7.248], [-6.005, -10.005, 7.267], [-6.014, -6.009, 7.268], [-10.007, -10.018, 7.266], [-6.014, -2.006, 7.268], [-3.994, -2.021, 8.796], [-3.993, -6.006, 8.796], [-8.006, -10.041, 8.823], [-8.017, -6.03, 8.825], [-4.004, -9.993, 8.824], [-8.017, -1.996, 8.825], [-3.977, -0.047, 10.119], [-3.968, -4.013, 10.098], [-8.033, -4.013, 10.109], [-8.025, -8.046, 10.126], [-3.977, -7.979, 10.119], [-4.023, -11.987, 10.127], [-5.989, -4.02, 11.372], [-5.994, -8.013, 11.413], [-5.994, -0.025, 11.414], [-10.01, -8.024, 11.473], [-2.013, -4.017, 11.462], [-6.008, -12.016, 11.473], [-6.278, -2.045, 12.909], [-6.279, -5.997, 12.909], [-5.966, -9.976, 13.021], [-1.94, -2.022, 13.044], [-9.968, -10.067, 13.019], [-9.938, -6.012, 13.044], [-4.046, -10.986, 15.052], [-4.101, -1.704, 15.056], [-4.097, -6.34, 15.051], [-8.049, -9.065, 15.05], [-7.964, -2.477, 15.236], [-7.964, -5.566, 15.238], [-6.932, -11.358, 16.653], [-3.014, -4.024, 16.677], [-10.933, -8.698, 16.659], [-9.423, -6.406, 18.879], [-5.342, -4.019, 18.882], [-1.416, -1.624, 18.88], [-9.395, -11.174, 18.869], [-5.386, -8.854, 18.868], [-4.184, -11.212, 20.421], [-8.187, -8.826, 20.421], [-4.102, -6.412, 20.42], [-8.198, -4.019, 20.426], [-4.107, -1.624, 20.413], [-6.719, -6.398, 22.814], [-2.727, -4.0, 22.696], [-6.719, -1.605, 22.81], [-6.731, -11.169, 22.781], [-10.731, -8.841, 22.783], [-9.46, -11.222, 24.366], [-5.45, -8.799, 24.367], [-9.465, -6.398, 24.257], [-5.45, -4.001, 24.356], [-1.459, -1.614, 24.252]]}, "structure_relaxed_in_r2scan": {"lattice_angstrom": [[-8.004, 0.0, 0.0], [-4.002, -12.006, 0.0], [-1.531, -0.012, 39.124]], "species": ["Bi", "Bi", "Bi", "Bi", "Bi", "Bi", "In", "In", "In", "In", "In", "In", "P", "P", "P", "P", "P", "P", "Ga", "Ga", "Ga", "Ga", "Ga", "Ga", "P", "P", "P", "P", "P", "P", "In", "In", "In", "In", "In", "In", "P", "P", "P", "P", "P", "P", "Ga", "Ga", "Ga", "Ga", "Ga", "Ga", "P", "P", "P", "P", "P", "P", "In", "In", "In", "In", "In", "In", "P", "P", "P", "P", "P", "P", "Ga", "Ga", "Ga", "Ga", "Ga", "Ga", "P", "P", "P", "P", "P", "P", "In", "In", "In", "In", "In", "In", "P", "P", "P", "P", "P", "P", "Ga", "Ga", "Ga", "Ga", "Ga", "Ga", "P", "P", "P", "P", "P", "P", "In", "In", "In", "In", "In", "In", "Bi", "Bi", "Bi", "Bi", "Bi", "Bi", "Bi", "Bi", "Bi", "Bi", "Bi", "Bi", "Bi", "Bi", "Bi", "Bi", "Bi", "Bi", "Bi", "Bi", "Bi", "Bi", "Bi", "Bi", "Bi", "Bi", "Bi", "Bi", "Bi"], "cartesian_positions_angstrom": [[-6.471, -3.964, -12.07], [-10.466, -11.902, -12.035], [-1.513, 0.017, -12.026], [-6.506, -8.117, -12.048], [-1.514, -4.021, -12.032], [-9.566, -8.026, -12.015], [-6.075, -6.03, -9.978], [-6.063, -1.958, -9.94], [-6.018, -10.04, -9.869], [-1.919, -1.998, -9.9], [-9.936, -6.002, -9.881], [-10.019, -9.975, -9.849], [-4.003, -2.0, -8.43], [-4.024, -6.001, -8.436], [-7.983, -1.994, -8.282], [-7.977, -6.009, -8.289], [-4.019, -9.966, -8.312], [-8.012, -10.042, -8.312], [-8.0, -8.017, -7.011], [-7.992, -4.003, -6.993], [-4.009, -7.964, -7.035], [-4.006, -4.003, -7.09], [-8.007, -12.042, -7.032], [0.0, 0.018, -7.008], [-10.013, -7.999, -5.718], [-2.019, -4.003, -5.73], [-5.998, -8.001, -5.709], [-5.976, -4.002, -5.718], [-10.0, -12.009, -5.711], [-6.01, -12.01, -5.713], [-10.005, -10.005, -4.164], [-2.001, -6.003, -4.164], [-6.003, -10.005, -4.164], [-6.003, -6.003, -4.164], [-6.003, -2.001, -4.164], [-2.001, -2.001, -4.164], [-8.004, -10.005, -2.616], [-8.004, -6.003, -2.616], [-4.002, -10.005, -2.616], [-4.002, -6.003, -2.616], [-4.002, -2.001, -2.616], [-8.004, -2.001, -2.616], [-8.004, -8.004, -1.308], [-8.004, -4.002, -1.308], [-4.002, -8.004, -1.308], [-4.002, -4.002, -1.308], [-8.004, -12.006, -1.308], [0.0, 0.0, -1.308], [-10.005, -8.004, 0.0], [-2.001, -4.002, 0.0], [-6.003, -8.004, 0.0], [-6.003, -4.002, 0.0], [-10.005, -12.006, 0.0], [-6.003, -12.006, 0.0], [-10.005, -10.005, 1.549], [-2.001, -6.003, 1.549], [-6.003, -10.005, 1.549], [-6.003, -6.003, 1.549], [-6.003, -2.001, 1.549], [-2.001, -2.001, 1.549], [-8.004, -10.005, 3.098], [-8.004, -6.003, 3.098], [-4.002, -10.005, 3.098], [-4.002, -6.003, 3.098], [-4.002, -2.001, 3.098], [-8.004, -2.001, 3.098], [-8.004, -8.004, 4.406], [-8.004, -4.002, 4.406], [-4.002, -8.004, 4.406], [-4.002, -4.002, 4.406], [-8.004, -12.006, 4.406], [0.0, 0.0, 4.406], [-10.005, -8.02, 5.714], [-1.999, -4.006, 5.713], [-6.008, -8.002, 5.72], [-6.009, -4.005, 5.724], [-10.01, -12.016, 5.72], [-6.003, -11.998, 5.714], [-10.004, -6.016, 7.255], [-2.001, -1.997, 7.254], [-6.011, -10.0, 7.277], [-6.024, -6.006, 7.284], [-10.012, -10.02, 7.278], [-6.024, -2.007, 7.285], [-3.998, -2.01, 8.802], [-3.999, -6.01, 8.801], [-8.012, -10.03, 8.836], [-8.032, -6.024, 8.842], [-4.012, -9.998, 8.834], [-8.033, -1.997, 8.842], [-3.978, -0.038, 10.138], [-3.97, -4.011, 10.098], [-8.072, -4.012, 10.15], [-8.04, -8.037, 10.157], [-3.98, -7.985, 10.136], [-4.039, -11.991, 10.157], [-5.992, -4.013, 11.348], [-5.999, -7.999, 11.431], [-5.999, -0.024, 11.428], [-10.029, -7.996, 11.507], [-2.064, -4.013, 11.508], [-6.024, -12.038, 11.513], [-6.228, -2.06, 12.919], [-6.211, -5.962, 12.925], [-5.892, -9.977, 13.031], [-2.065, -2.033, 13.151], [-9.902, -10.053, 13.029], [-10.076, -5.998, 13.144], [-4.008, -11.042, 15.063], [-4.219, -1.613, 15.171], [-4.211, -6.431, 15.171], [-8.015, -9.002, 15.062], [-7.954, -2.487, 15.166], [-7.966, -5.573, 15.161], [-6.796, -11.316, 16.622], [-3.021, -4.028, 16.623], [-10.788, -8.758, 16.643], [-9.368, -6.409, 18.849], [-5.284, -4.024, 18.827], [-1.366, -1.607, 18.856], [-9.378, -11.174, 18.827], [-5.375, -8.849, 18.83], [-4.121, -11.203, 20.411], [-8.117, -8.849, 20.412], [-4.044, -6.423, 20.386], [-8.194, -4.031, 20.414], [-4.05, -1.638, 20.386], [-6.702, -6.374, 22.754], [-2.729, -4.003, 22.666], [-6.689, -1.596, 22.743], [-6.737, -11.154, 22.765], [-10.741, -8.842, 22.769], [-9.437, -11.214, 24.34], [-5.437, -8.792, 24.337], [-9.425, -6.392, 24.242], [-5.452, -3.994, 24.303], [-1.414, -1.631, 24.222]]}}, {"contact_face": "(11-20)", "contact_strains_percent": [2.0, -3.3], "area_angstrom2": 96.1, "formula": "Bi36Ga24In24P48", "electron_barrier_eV": 0.52, "hole_barrier_eV": 1.21, "interface_energy_J_per_m2": 0.68, "rough_electron_barriers_at_the_semiconductors_upper_and_lower_faces_from_the_field_in_its_middle_eV": [0.23, 0.81], "k_mesh": [4, 2, 1], "largest_force_eV_per_angstrom": 0.053, "relaxation_settled": true, "thickest_mixed_layer_angstrom": 0.0, "contact_atoms": 36, "contact_atoms_over_3.6_angstrom_from_the_semiconductors": 24, "structure_from_the_learned_potential": {"lattice_angstrom": [[8.004, 0.0, 0.0], [0.0, 12.006, 0.0], [3.067, 3.543, 38.199]], "species": ["Bi", "Bi", "Bi", "Bi", "Bi", "Bi", "Bi", "Bi", "Bi", "Bi", "Bi", "Bi", "In", "In", "In", "In", "In", "In", "P", "P", "P", "P", "P", "P", "Ga", "Ga", "Ga", "Ga", "Ga", "Ga", "P", "P", "P", "P", "P", "P", "In", "In", "In", "In", "In", "In", "P", "P", "P", "P", "P", "P", "Ga", "Ga", "Ga", "Ga", "Ga", "Ga", "P", "P", "P", "P", "P", "P", "In", "In", "In", "In", "In", "In", "P", "P", "P", "P", "P", "P", "Ga", "Ga", "Ga", "Ga", "Ga", "Ga", "P", "P", "P", "P", "P", "P", "In", "In", "In", "In", "In", "In", "P", "P", "P", "P", "P", "P", "Ga", "Ga", "Ga", "Ga", "Ga", "Ga", "P", "P", "P", "P", "P", "P", "Bi", "Bi", "Bi", "Bi", "Bi", "Bi", "Bi", "Bi", "Bi", "Bi", "Bi", "Bi", "Bi", "Bi", "Bi", "Bi", "Bi", "Bi", "Bi", "Bi", "Bi", "Bi", "Bi", "Bi"], "cartesian_positions_angstrom": [[2.169, 3.545, -15.121], [5.206, 1.511, -15.147], [7.545, 11.558, -15.033], [-0.17, 5.475, -15.022], [4.89, 7.584, -15.046], [2.543, 9.514, -15.068], [2.395, -0.021, -12.07], [5.661, 3.984, -12.049], [6.478, 8.09, -12.005], [1.51, 8.002, -12.056], [5.424, 11.944, -12.005], [2.649, 4.028, -11.94], [6.008, 6.007, -9.935], [1.997, 10.02, -9.913], [2.077, 1.913, -9.899], [5.936, 1.978, -9.901], [5.983, 10.019, -9.831], [2.015, 6.09, -9.878], [0.003, 1.999, -8.413], [0.011, 10.044, -8.327], [7.998, 5.98, -8.348], [3.97, 9.978, -8.308], [4.027, 6.046, -8.331], [4.006, 2.002, -8.27], [0.005, 0.028, -7.03], [0.006, 3.988, -7.046], [0.003, 8.006, -7.04], [4.002, 11.998, -7.001], [4.005, 4.025, -7.016], [4.004, 8.007, -6.99], [6.014, 0.0, -5.714], [6.016, 4.002, -5.722], [6.017, 8.004, -5.712], [1.997, 12.008, -5.71], [1.998, 4.003, -5.72], [1.993, 8.001, -5.711], [6.003, 10.005, -4.164], [6.003, 2.001, -4.164], [6.003, 6.003, -4.164], [2.001, 10.005, -4.164], [2.001, 2.001, -4.164], [2.001, 6.003, -4.164], [8.004, 10.005, -2.616], [0.0, 2.001, -2.616], [0.0, 6.003, -2.616], [4.002, 10.005, -2.616], [4.002, 2.001, -2.616], [4.002, 6.003, -2.616], [0.0, 0.0, -1.308], [0.0, 4.002, -1.308], [0.0, 8.004, -1.308], [4.002, 12.006, -1.308], [4.002, 4.002, -1.308], [4.002, 8.004, -1.308], [6.003, 0.0, 0.0], [6.003, 4.002, 0.0], [6.003, 8.004, 0.0], [2.001, 12.006, 0.0], [2.001, 4.002, 0.0], [2.001, 8.004, 0.0], [6.003, 10.005, 1.549], [6.003, 2.001, 1.549], [6.003, 6.003, 1.549], [2.001, 10.005, 1.549], [2.001, 2.001, 1.549], [2.001, 6.003, 1.549], [8.004, 10.005, 3.098], [0.0, 2.001, 3.098], [0.0, 6.003, 3.098], [4.002, 10.005, 3.098], [4.002, 2.001, 3.098], [4.002, 6.003, 3.098], [0.0, 0.0, 4.406], [0.0, 4.002, 4.406], [0.0, 8.004, 4.406], [4.002, 12.006, 4.406], [4.002, 4.002, 4.406], [4.002, 8.004, 4.406], [6.01, -0.011, 5.724], [6.011, 3.997, 5.723], [5.999, 8.001, 5.722], [1.994, 11.998, 5.721], [1.995, 4.001, 5.724], [2.006, 7.995, 5.722], [6.028, 1.994, 7.246], [1.97, 1.996, 7.244], [5.999, 6.001, 7.249], [1.997, 9.996, 7.248], [2.011, 6.001, 7.257], [5.986, 9.996, 7.259], [3.998, 1.988, 8.763], [7.999, 9.96, 8.82], [-0.001, 6.027, 8.82], [4.011, 5.972, 8.831], [3.984, 10.014, 8.831], [8.003, 1.988, 8.867], [3.988, 0.046, 10.082], [4.004, 3.933, 10.082], [3.996, 7.992, 10.077], [0.032, 4.05, 10.098], [7.971, 11.935, 10.102], [8.002, 7.994, 10.158], [2.028, 3.984, 11.412], [5.969, 11.994, 11.413], [1.981, 11.994, 11.425], [6.019, 3.978, 11.416], [5.945, 8.011, 11.444], [2.051, 7.969, 11.458], [1.563, 1.979, 13.188], [6.423, 1.99, 13.19], [5.602, 5.974, 13.185], [2.399, 10.001, 13.206], [5.543, 10.027, 13.236], [2.459, 5.949, 13.243], [4.217, 4.954, 16.554], [6.864, 8.923, 16.544], [4.019, 11.253, 16.519], [1.4, 7.269, 16.526], [1.489, 0.886, 16.589], [6.722, 3.237, 16.548], [2.663, 3.171, 18.526], [5.336, 7.165, 18.54], [-0.061, 11.096, 18.544], [2.926, 9.074, 18.499], [5.575, 1.046, 18.5], [0.256, 5.072, 18.485], [6.712, 3.214, 21.1], [1.394, 7.271, 21.128], [4.041, 11.187, 21.213], [6.849, 8.932, 21.145], [1.518, 0.912, 21.192], [4.113, 4.778, 21.1]]}, "structure_relaxed_in_r2scan": {"lattice_angstrom": [[8.004, 0.0, 0.0], [0.0, 12.006, 0.0], [3.106, 3.68, 37.943]], "species": ["Bi", "Bi", "Bi", "Bi", "Bi", "Bi", "Bi", "Bi", "Bi", "Bi", "Bi", "Bi", "In", "In", "In", "In", "In", "In", "P", "P", "P", "P", "P", "P", "Ga", "Ga", "Ga", "Ga", "Ga", "Ga", "P", "P", "P", "P", "P", "P", "In", "In", "In", "In", "In", "In", "P", "P", "P", "P", "P", "P", "Ga", "Ga", "Ga", "Ga", "Ga", "Ga", "P", "P", "P", "P", "P", "P", "In", "In", "In", "In", "In", "In", "P", "P", "P", "P", "P", "P", "Ga", "Ga", "Ga", "Ga", "Ga", "Ga", "P", "P", "P", "P", "P", "P", "In", "In", "In", "In", "In", "In", "P", "P", "P", "P", "P", "P", "Ga", "Ga", "Ga", "Ga", "Ga", "Ga", "P", "P", "P", "P", "P", "P", "Bi", "Bi", "Bi", "Bi", "Bi", "Bi", "Bi", "Bi", "Bi", "Bi", "Bi", "Bi", "Bi", "Bi", "Bi", "Bi", "Bi", "Bi", "Bi", "Bi", "Bi", "Bi", "Bi", "Bi"], "cartesian_positions_angstrom": [[2.002, 3.202, -15.158], [5.328, 1.543, -15.125], [7.452, 11.358, -15.089], [-0.097, 5.407, -14.982], [4.746, 7.324, -15.018], [2.621, 9.49, -14.991], [2.394, 0.027, -12.08], [5.631, 3.99, -12.068], [6.464, 8.126, -12.033], [1.474, 7.933, -12.076], [5.395, 11.93, -12.019], [2.637, 4.13, -11.999], [6.018, 6.034, -9.976], [1.99, 9.993, -9.991], [2.091, 2.031, -9.945], [5.93, 1.973, -9.929], [5.988, 10.02, -9.824], [2.016, 6.069, -9.835], [0.01, 2.008, -8.44], [0.031, 10.038, -8.343], [7.98, 5.992, -8.339], [3.949, 9.976, -8.332], [4.051, 6.047, -8.329], [4.005, 2.009, -8.285], [0.011, 0.033, -7.053], [-0.001, 3.983, -7.055], [0.001, 8.014, -7.041], [3.994, 11.995, -7.023], [4.011, 4.025, -7.022], [4.004, 8.011, -6.998], [6.012, 0.001, -5.724], [6.014, 4.001, -5.713], [6.013, 8.011, -5.706], [1.995, 12.011, -5.71], [1.996, 4.004, -5.722], [1.994, 8.002, -5.706], [6.003, 10.005, -4.164], [6.003, 2.001, -4.164], [6.003, 6.003, -4.164], [2.001, 10.005, -4.164], [2.001, 2.001, -4.164], [2.001, 6.003, -4.164], [8.004, 10.005, -2.616], [0.0, 2.001, -2.616], [0.0, 6.003, -2.616], [4.002, 10.005, -2.616], [4.002, 2.001, -2.616], [4.002, 6.003, -2.616], [0.0, 0.0, -1.308], [0.0, 4.002, -1.308], [0.0, 8.004, -1.308], [4.002, 12.006, -1.308], [4.002, 4.002, -1.308], [4.002, 8.004, -1.308], [6.003, 0.0, 0.0], [6.003, 4.002, 0.0], [6.003, 8.004, 0.0], [2.001, 12.006, 0.0], [2.001, 4.002, 0.0], [2.001, 8.004, 0.0], [6.003, 10.005, 1.549], [6.003, 2.001, 1.549], [6.003, 6.003, 1.549], [2.001, 10.005, 1.549], [2.001, 2.001, 1.549], [2.001, 6.003, 1.549], [8.004, 10.005, 3.098], [0.0, 2.001, 3.098], [0.0, 6.003, 3.098], [4.002, 10.005, 3.098], [4.002, 2.001, 3.098], [4.002, 6.003, 3.098], [0.0, 0.0, 4.406], [0.0, 4.002, 4.406], [0.0, 8.004, 4.406], [4.002, 12.006, 4.406], [4.002, 4.002, 4.406], [4.002, 8.004, 4.406], [6.009, -0.005, 5.729], [6.009, 4.002, 5.731], [5.998, 8.009, 5.728], [1.994, 12.008, 5.729], [1.995, 4.008, 5.73], [2.006, 8.0, 5.728], [6.029, 1.995, 7.28], [1.971, 2.007, 7.279], [6.002, 6.01, 7.278], [2.001, 10.002, 7.276], [2.012, 6.005, 7.292], [5.989, 10.004, 7.292], [4.0, 2.001, 8.796], [8.005, 9.967, 8.845], [-0.002, 6.047, 8.848], [4.015, 5.979, 8.863], [3.985, 10.034, 8.861], [8.002, 2.002, 8.893], [3.974, 0.06, 10.158], [4.005, 3.944, 10.155], [3.996, 8.008, 10.132], [0.025, 4.061, 10.153], [7.99, 11.951, 10.152], [8.009, 8.009, 10.223], [2.016, 4.021, 11.466], [5.982, 11.993, 11.453], [1.973, 11.956, 11.515], [6.024, 4.035, 11.501], [5.947, 8.062, 11.509], [2.057, 7.955, 11.529], [1.588, 1.994, 13.2], [6.399, 1.994, 13.198], [5.705, 6.095, 13.286], [2.298, 9.89, 13.33], [5.47, 10.035, 13.352], [2.56, 5.984, 13.378], [4.106, 4.817, 16.376], [6.793, 8.769, 16.307], [4.143, 11.403, 16.347], [1.523, 7.405, 16.336], [1.373, 0.697, 16.348], [6.787, 3.328, 16.389], [2.532, 2.984, 18.252], [5.262, 7.075, 18.338], [-0.146, 10.964, 18.331], [3.062, 9.206, 18.297], [5.688, 1.111, 18.352], [0.329, 5.09, 18.322], [6.839, 3.392, 20.913], [1.507, 7.428, 20.874], [4.14, 11.325, 21.053], [6.744, 8.743, 20.951], [1.435, 0.774, 20.977], [4.059, 4.664, 20.762]]}}, {"contact_face": "(10-11)", "contact_strains_percent": [4.8, -6.7], "area_angstrom2": 96.1, "formula": "Bi32Ga24In27P48", "electron_barrier_eV": 0.83, "hole_barrier_eV": 0.91, "interface_energy_J_per_m2": 0.54, "k_mesh": [4, 4, 1], "largest_force_eV_per_angstrom": 0.101, "relaxation_settled": true, "thickest_mixed_layer_angstrom": 0.1, "contact_atoms": 32, "contact_atoms_over_3.6_angstrom_from_the_semiconductors": 21, "structure_from_the_learned_potential": {"lattice_angstrom": [[4.002, 8.004, 0.0], [-8.004, 8.004, 0.0], [-1.817, 0.71, 36.932]], "species": ["Bi", "Bi", "Bi", "Bi", "Bi", "Bi", "Bi", "Bi", "Bi", "Bi", "In", "In", "In", "In", "P", "P", "P", "P", "P", "P", "Ga", "Ga", "Ga", "Ga", "Ga", "Ga", "P", "P", "P", "P", "P", "P", "In", "In", "In", "In", "In", "In", "P", "P", "P", "P", "P", "P", "Ga", "Ga", "Ga", "Ga", "Ga", "Ga", "P", "P", "P", "P", "P", "P", "In", "In", "In", "In", "In", "In", "P", "P", "P", "P", "P", "P", "Ga", "Ga", "Ga", "Ga", "Ga", "Ga", "P", "P", "P", "P", "P", "P", "In", "In", "In", "In", "In", "In", "P", "P", "P", "P", "P", "P", "Ga", "Ga", "Ga", "Ga", "Ga", "Ga", "P", "P", "P", "P", "P", "P", "In", "In", "In", "In", "In", "Bi", "Bi", "Bi", "Bi", "Bi", "Bi", "Bi", "Bi", "Bi", "Bi", "Bi", "Bi", "Bi", "Bi", "Bi", "Bi", "Bi", "Bi", "Bi", "Bi", "Bi", "Bi"], "cartesian_positions_angstrom": [[-4.357, 4.492, -13.69], [-0.22, 8.007, -13.462], [0.162, 3.415, -13.633], [-4.19, 9.32, -13.762], [-3.82, 13.986, -13.801], [2.424, 8.104, -11.974], [-5.535, 11.481, -11.732], [-2.002, 4.475, -11.732], [-6.01, 6.361, -10.067], [-2.038, 9.69, -10.086], [2.005, 6.0, -10.008], [-2.026, 2.114, -9.917], [-6.038, 9.39, -9.8], [-1.988, 6.697, -9.806], [-4.009, 14.042, -8.352], [-0.038, 9.98, -8.342], [0.028, 6.024, -8.374], [-0.031, 1.998, -8.333], [-4.022, 6.073, -8.326], [-3.997, 9.936, -8.301], [-4.029, 4.018, -7.052], [-3.997, 8.005, -6.932], [-3.969, 12.008, -7.058], [-0.038, 0.031, -7.007], [0.006, 4.014, -7.054], [0.041, 7.978, -7.013], [-1.998, 12.007, -5.725], [-6.028, 8.009, -5.704], [-5.985, 12.011, -5.748], [2.0, 8.003, -5.692], [-2.01, 4.004, -5.749], [-1.966, 7.992, -5.704], [-2.001, 10.005, -4.164], [-6.003, 6.003, -4.164], [-6.003, 10.005, -4.164], [2.001, 6.003, -4.164], [-2.001, 2.001, -4.164], [-2.001, 6.003, -4.164], [0.0, 10.005, -2.616], [-4.002, 6.003, -2.616], [-4.002, 10.005, -2.616], [-4.002, 14.007, -2.616], [0.0, 2.001, -2.616], [0.0, 6.003, -2.616], [-4.002, 4.002, -1.308], [-4.002, 8.004, -1.308], [-4.002, 12.006, -1.308], [0.0, 0.0, -1.308], [0.0, 4.002, -1.308], [0.0, 8.004, -1.308], [-2.001, 12.006, 0.0], [-6.003, 8.004, 0.0], [-6.003, 12.006, 0.0], [2.001, 8.004, 0.0], [-2.001, 4.002, 0.0], [-2.001, 8.004, 0.0], [-2.001, 10.005, 1.549], [-6.003, 6.003, 1.549], [-6.003, 10.005, 1.549], [2.001, 6.003, 1.549], [-2.001, 2.001, 1.549], [-2.001, 6.003, 1.549], [0.0, 10.005, 3.098], [-4.002, 6.003, 3.098], [-4.002, 10.005, 3.098], [-4.002, 14.007, 3.098], [0.0, 2.001, 3.098], [0.0, 6.003, 3.098], [-4.002, 4.002, 4.406], [-4.002, 8.004, 4.406], [-4.002, 12.006, 4.406], [0.0, 0.0, 4.406], [0.0, 4.002, 4.406], [0.0, 8.004, 4.406], [-1.998, 12.002, 5.706], [-6.006, 8.005, 5.721], [-6.004, 12.007, 5.712], [2.005, 7.997, 5.716], [-2.0, 3.984, 5.714], [-2.001, 8.0, 5.71], [-2.003, 5.994, 7.245], [-2.005, 10.005, 7.251], [-2.014, 13.997, 7.257], [-6.02, 10.015, 7.266], [2.009, 5.999, 7.268], [-1.989, 1.988, 7.272], [-0.008, 5.977, 8.81], [-4.002, 5.982, 8.788], [-4.004, 10.046, 8.798], [-0.004, 9.943, 8.81], [-0.003, 2.02, 8.85], [-4.001, 14.005, 8.828], [-4.041, 8.024, 10.035], [-0.015, 11.959, 10.063], [-7.985, 8.004, 10.132], [0.035, 7.942, 10.137], [0.032, 4.026, 10.169], [-4.03, 12.024, 10.165], [-5.955, 8.043, 11.401], [-2.06, 7.937, 11.384], [2.03, 7.948, 11.444], [-2.037, 3.972, 11.437], [-1.963, 11.992, 11.391], [1.982, 4.041, 11.534], [-5.6, 6.026, 12.896], [1.928, 9.933, 13.005], [-2.138, 9.975, 12.903], [-5.989, 9.992, 13.047], [2.137, 6.037, 13.165], [-2.499, 5.976, 13.126], [-3.919, 10.668, 15.036], [-3.571, 14.215, 15.049], [0.032, 1.257, 15.158], [-0.086, 9.419, 15.045], [0.073, 6.394, 15.348], [-4.347, 7.83, 16.01], [-2.055, 7.899, 18.024], [-1.321, 12.636, 17.681], [-6.167, 9.643, 17.801], [2.016, 6.446, 17.783], [-2.672, 3.044, 17.354], [-3.095, 5.55, 19.696], [-3.01, 10.61, 19.367], [-7.109, 7.327, 19.525], [0.448, 4.36, 19.337], [0.839, 8.821, 19.356], [-4.832, 7.371, 21.606], [-5.16, 12.167, 21.237], [-0.688, 1.117, 21.471], [-0.464, 6.532, 21.799], [-0.931, 10.849, 21.634]]}, "structure_relaxed_in_r2scan": {"lattice_angstrom": [[4.002, 8.004, 0.0], [-8.004, 8.004, 0.0], [-1.787, 0.76, 36.966]], "species": ["Bi", "Bi", "Bi", "Bi", "Bi", "Bi", "Bi", "Bi", "Bi", "Bi", "In", "In", "In", "In", "P", "P", "P", "P", "P", "P", "Ga", "Ga", "Ga", "Ga", "Ga", "Ga", "P", "P", "P", "P", "P", "P", "In", "In", "In", "In", "In", "In", "P", "P", "P", "P", "P", "P", "Ga", "Ga", "Ga", "Ga", "Ga", "Ga", "P", "P", "P", "P", "P", "P", "In", "In", "In", "In", "In", "In", "P", "P", "P", "P", "P", "P", "Ga", "Ga", "Ga", "Ga", "Ga", "Ga", "P", "P", "P", "P", "P", "P", "In", "In", "In", "In", "In", "In", "P", "P", "P", "P", "P", "P", "Ga", "Ga", "Ga", "Ga", "Ga", "Ga", "P", "P", "P", "P", "P", "P", "In", "In", "In", "In", "In", "Bi", "Bi", "Bi", "Bi", "Bi", "Bi", "Bi", "Bi", "Bi", "Bi", "Bi", "Bi", "Bi", "Bi", "Bi", "Bi", "Bi", "Bi", "Bi", "Bi", "Bi", "Bi"], "cartesian_positions_angstrom": [[-4.375, 4.451, -13.723], [-0.221, 7.986, -13.439], [0.258, 3.358, -13.542], [-4.242, 9.228, -13.877], [-3.811, 13.882, -13.842], [2.445, 8.117, -11.967], [-5.442, 11.537, -11.644], [-2.003, 4.461, -11.77], [-6.025, 6.361, -10.056], [-2.051, 9.701, -10.084], [1.987, 5.976, -10.023], [-2.029, 2.11, -9.915], [-6.044, 9.403, -9.8], [-1.983, 6.686, -9.816], [-4.017, 14.05, -8.347], [-0.047, 9.983, -8.353], [0.027, 6.028, -8.366], [-0.035, 1.999, -8.317], [-4.024, 6.073, -8.334], [-3.994, 9.938, -8.29], [-4.032, 4.017, -7.067], [-3.994, 8.002, -6.937], [-3.974, 12.013, -7.068], [-0.045, 0.022, -7.003], [0.005, 4.017, -7.049], [0.039, 7.984, -7.018], [-2.001, 12.01, -5.725], [-6.029, 8.009, -5.7], [-5.986, 12.014, -5.744], [1.994, 8.004, -5.685], [-2.016, 4.004, -5.75], [-1.966, 7.996, -5.698], [-2.001, 10.005, -4.164], [-6.003, 6.003, -4.164], [-6.003, 10.005, -4.164], [2.001, 6.003, -4.164], [-2.001, 2.001, -4.164], [-2.001, 6.003, -4.164], [0.0, 10.005, -2.616], [-4.002, 6.003, -2.616], [-4.002, 10.005, -2.616], [-4.002, 14.007, -2.616], [0.0, 2.001, -2.616], [0.0, 6.003, -2.616], [-4.002, 4.002, -1.308], [-4.002, 8.004, -1.308], [-4.002, 12.006, -1.308], [0.0, 0.0, -1.308], [0.0, 4.002, -1.308], [0.0, 8.004, -1.308], [-2.001, 12.006, 0.0], [-6.003, 8.004, 0.0], [-6.003, 12.006, 0.0], [2.001, 8.004, 0.0], [-2.001, 4.002, 0.0], [-2.001, 8.004, 0.0], [-2.001, 10.005, 1.549], [-6.003, 6.003, 1.549], [-6.003, 10.005, 1.549], [2.001, 6.003, 1.549], [-2.001, 2.001, 1.549], [-2.001, 6.003, 1.549], [0.0, 10.005, 3.098], [-4.002, 6.003, 3.098], [-4.002, 10.005, 3.098], [-4.002, 14.007, 3.098], [0.0, 2.001, 3.098], [0.0, 6.003, 3.098], [-4.002, 4.002, 4.406], [-4.002, 8.004, 4.406], [-4.002, 12.006, 4.406], [0.0, 0.0, 4.406], [0.0, 4.002, 4.406], [0.0, 8.004, 4.406], [-2.001, 12.003, 5.704], [-6.009, 8.006, 5.719], [-6.005, 12.008, 5.709], [2.004, 7.997, 5.714], [-2.003, 3.988, 5.713], [-2.004, 8.001, 5.707], [-2.011, 5.997, 7.25], [-2.014, 10.004, 7.255], [-2.019, 13.996, 7.26], [-6.029, 10.015, 7.269], [2.007, 5.997, 7.272], [-1.994, 1.988, 7.275], [-0.011, 5.972, 8.803], [-4.011, 5.996, 8.788], [-4.016, 10.048, 8.798], [-0.013, 9.938, 8.802], [-0.009, 2.017, 8.851], [-4.006, 14.001, 8.833], [-4.057, 8.035, 10.055], [-0.03, 11.96, 10.048], [-7.988, 7.999, 10.138], [0.016, 7.936, 10.132], [0.021, 4.024, 10.174], [-4.052, 12.016, 10.179], [-5.981, 8.057, 11.426], [-2.067, 7.929, 11.373], [2.02, 7.94, 11.431], [-2.06, 3.981, 11.412], [-1.975, 11.995, 11.383], [1.961, 4.035, 11.551], [-5.584, 6.019, 12.897], [1.873, 9.945, 12.958], [-2.04, 9.962, 12.883], [-6.071, 9.999, 13.115], [2.11, 6.045, 13.17], [-2.502, 5.976, 13.098], [-3.887, 10.644, 14.956], [-3.589, 14.242, 15.016], [-0.105, 1.282, 15.246], [-0.075, 9.433, 15.074], [0.034, 6.41, 15.298], [-4.379, 7.888, 16.104], [-2.003, 7.912, 17.982], [-1.226, 12.56, 17.692], [-6.162, 9.628, 17.834], [2.015, 6.432, 17.731], [-2.452, 3.148, 17.437], [-3.03, 5.574, 19.652], [-2.916, 10.59, 19.371], [-7.066, 7.287, 19.557], [0.387, 4.388, 19.332], [0.914, 8.858, 19.301], [-4.803, 7.454, 21.659], [-5.164, 12.174, 21.211], [-0.698, 1.078, 21.414], [-0.451, 6.527, 21.868], [-0.89, 10.841, 21.661]]}}], "notes_on_the_results": {"notes": ["the search could add or remove atoms at the chemical potentials given, as if from a reservoir, and the interface energy includes what that gained; had the two crystals been their only source, with pure elements left over or the alloy's proportions shifted, the same cells would give 0.66 J/m², or less if those elements reacted in turn", "along (001) this ordered alloy is a stack of pure planes, and the search tried only three of each face's four endings, so which parent compound's layer meets the contact, and a surplus of up to a plane, may come from that limit or from only a slight preference"]}, "run_times": ["structure search with the learned potential PET-MAD, 5 runs (116 to 137 atoms): 355 to 758 s each on 16 vCPUs (AMD EPYC, Intel Xeon).", "r²SCAN relaxation in our DFT code, 4 runs (131 to 137 atoms): 107 to 284 s each on 16 vCPUs (AMD EPYC).", "r²SCAN single point in our DFT code (132 atoms): 598 s on 16 vCPUs (AMD EPYC).", "r²SCAN single point in our DFT code, 3 runs (131 to 137 atoms): 91 to 248 s each on 16 vCPUs (AMD EPYC)."]}